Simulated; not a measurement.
{"what": "The least recoil energy that knocks CuI off a surface, as in sputtering and in the ion step of plasma atomic layer etching", "surface": "bare Cu(111), then modified (added I: 4 in the cell, or 6.1 per nm²)", "kick": "It's given to the group CuI, led by its Cu, with ligands that it shared with its neighbours, along the outward normal. All its atoms get the same velocity, whereas a real collision usually hits one. Of a recoil of the Cu alone, only 33% would be the motion of the group as a whole, so its threshold could be quite different.", "series": "Other records change the material, its ending, the modifier, its coverage, the kicked atoms or the angle.", "method": "Born–Oppenheimer molecular dynamics in plane-wave PAW DFT, with r²SCAN in VASP, a cutoff of 400 eV and no dipole correction. It has a shifted 2×2 mesh, Gaussian smearing of 0.2 eV, whose free energy it follows, and the PAW files Cu and I.", "search": "The kicked atoms are given one common velocity, and the rest start still, at 0 K. Velocity Verlet moves them on VASP's forces, with no thermostat and a time step that keeps each move under about 0.1 Å. As bonds stretch, the electrons are solved again from spin-polarised starts, and a lower state is taken. A trial near the threshold then goes back to about where that state became the lower. The energy that it still gains is added to the outward motion of the kicked atoms and their ligands. A trial ends once the leading atom has turned back, or has come clear, with whatever it carries, by 2.5 Å more than the covalent radii's sum and at least 4 Å, or by 0.8 Å less once it's over the whole slab and pulled by under 0.2 eV/Å. One that does neither in 1.6 ps or 700 steps, or that nears the slab's next image, counts as not leaving. One that is clear counts as leaving if it has energy to spare. That is its kinetic energy along the normal, less the binding that remains and the numerical drift of the total energy, of which a hot molecule, or one with atoms that weren't kicked, is charged only its rise's share. The binding comes from the slab and the fragment calculated apart, each neutral and as it stands. Kicks are tried until one that takes it off and one that doesn't lie within 6%. That assumes that a stronger kick never does less, which can fail where the atom runs into others or can take them with it. Where that seemed likely, a weaker kick was tried too.", "limits": "This is one site and one direction, and counts only the first flight. What leaves is taken to be neutral, and the electrons stay in their lowest state that was found. Their total spin is free to change, which a real flight may be too quick for, and would then cost more. There are no vibrations, which would spread the threshold, and no spin–orbit coupling, which would lower it for a heavy open-shell atom. It isn't the ion energy at which sputtering begins, since an ion passes on only part of its energy, and that has to be turned outwards.", "check_against_measurements": "Three thresholds in r²SCAN were checked against electron-beam damage. A threshold's largest part is the energy to free an atom, which was checked by 24 elements' cohesive energies, without zero-point or spin–orbit terms. In r²SCAN those are a mean of 0.36 eV (6%) off, and the differences between elements 0.51 eV (25%), of which 94% have the right sign. The three thresholds meet the marks that were set beforehand, but those differences miss theirs, of 20%, so a comparison between elemental solids is rough. Cu's own cohesive energy is 3.86 eV, 10.7% over the measured one (Kittel, 2005). Its bonds to other elements weren't checked.", "slab": "Cu₆₀I₄, over 66 Å². The slab was cut from the bulk crystal, with 5 atomic layers. The lowest 2 are held at the bulk's places. The modified layer is the lowest, in r²SCAN+rVV10 in our DFT code, of those that learned potentials proposed after 10,826 trial structures. A plasma leaves a layer that is less ordered, and often thicker. Its lattice is r²SCAN+rVV10's, from our DFT code. Its free atoms were relaxed in r²SCAN in VASP, to a largest force of 0.04 eV/Å.", "threshold_in_r²SCAN": {"eV": 5.85, "between_eV": [5.724, 5.973], "found": "as the middle of those two kicks, to within 2.1%", "the_Cu_leaves_just_above_it_as": "CuI", "ratio_to_the_frozen_removal_energy": 1.26}, "the_kicked_atoms": {"about": "In r²SCAN, before the kick. Bonds are judged by distance, up to 1.25 times the covalent radii's sum, but none is counted between a compound's cations, and only one for an H on a non-metal. Bader's charges scatter by about 0.1 e between like atoms.", "kicked_mass_Da": 190.5, "depth_of_the_Cu_under_the_highest_atom_Å": 2.22, "bonds_to_the_rest_Å": {"Cu–Cu": [2.49, 2.5, 2.51, 2.52, 2.52, 2.52, 2.52, 2.53, 2.53], "I–Cu": [2.65, 2.66]}, "bonds_within_the_group_Å": {"Cu–I": [2.66]}, "in_the_way": "Going straight, a kicked Cu would pass 2.90 Å from I 60. They're 3.65 Å apart at rest, and their covalent radii sum to 2.71.", "Bader_charges_e": {"the_kicked_Cu": 0.08, "the_whole_group": -0.2, "mean_of_the_atoms_that_hold_it": {"Cu": 0.06}}}, "frozen_removal_energy": {"about": "The energy to take the kicked atoms far away with every atom frozen, theirs and the slab's, as single points on the r²SCAN structure. The slab and the free atoms are each neutral, and each the lowest that a few starting spins led to. The other methods start from r²SCAN's electronic states, and only rVV10 has long-range dispersion. Nothing relaxes, so it's more than a desorption energy.", "eV": {"r²SCAN": 4.64, "r²SCAN+rVV10": 5.23, "PBEsol": 4.95, "RPBE": 2.88}, "the_methods": "agree that it costs energy", "spread_eV": 2.35, "spread_%_of_r²SCAN's": 50.6, "moments_in_r²SCAN_μB": {"free CuI": 0, "the slab that is left": 0.0}}, "trials_in_r²SCAN": [{"kick_eV": 5.724, "outcome": "the Cu turned back", "after_fs": 576, "steps_calculated": 107, "highest_rise_of_the_group's_centre_Å": 5.8, "drift_of_the_total_energy_%_of_the_kick": -0.4}, {"kick_eV": 5.973, "outcome": "CuI leaves", "after_fs": 546, "steps_calculated": 103, "highest_rise_of_the_group's_centre_Å": 6.48, "kinetic_energy_along_the_normal_eV": 0.14, "binding_that_remains_eV": 0.06, "spare_eV": 0.17, "drift_of_the_total_energy_%_of_the_kick": -1.5}, {"kick_eV": 6.237, "outcome": "CuI leaves", "after_fs": 466, "steps_calculated": 91, "highest_rise_of_the_group's_centre_Å": 6.62, "kinetic_energy_along_the_normal_eV": 0.6, "binding_that_remains_eV": 0.09, "spare_eV": 0.63, "drift_of_the_total_energy_%_of_the_kick": -1.9}, {"kick_eV": 6.796, "outcome": "CuI leaves", "after_fs": 392, "steps_calculated": 83, "highest_rise_of_the_group's_centre_Å": 6.65, "kinetic_energy_along_the_normal_eV": 1.42, "binding_that_remains_eV": 0.07, "spare_eV": 1.48, "drift_of_the_total_energy_%_of_the_kick": -1.9}], "the_slowest_flight_that_left": {"about": "In r²SCAN, after the kick of 5.973 eV. The rise, the kinetic energy and the pull are along the normal, for the centre of mass of the kicked atoms with any ligands that hung on them, less any that have broken away. Their moment is that within the PAW spheres, which hold only part of it.", "columns": ["fs", "rise_Å", "kinetic_energy_eV", "the_cell's_potential_energy_eV", "pull_back_eV_per_Å", "moment_μB"], "rows": [[23.03, 0.56, 5.38, 0.58, 1.46, 0.0], [46.46, 1.08, 4.63, 1.24, 1.38, 0.0], [66.68, 1.51, 4.05, 1.74, 1.37, 0.0], [92.21, 2.0, 3.36, 2.4, 1.3, 0.0], [125.94, 2.59, 2.65, 3.1, 0.98, 0.0], [153.1, 3.01, 2.26, 3.42, 0.79, 0.0], [187.26, 3.51, 1.92, 3.62, 0.57, 0.0], [229.11, 4.07, 1.62, 3.82, 0.49, 0.0], [264.98, 4.51, 1.38, 3.94, 0.58, 0.0], [312.81, 5.04, 1.02, 4.03, 0.78, 0.0], [366.62, 5.53, 0.62, 4.3, 0.81, 0.0], [438.37, 6.0, 0.3, 4.72, 0.57, 0.0]], "hardest_pull_eV_per_Å": 1.48, "at_a_rise_of_Å": 1.75, "as_CuI_comes_clear": {"angle_from_the_normal_deg": 57, "kinetic_energy_of_its_sideways_motion_eV": 0.34, "kinetic_energy_of_its_rotation_and_vibration_eV": 0.02, "kinetic_energy_of_the_slab_eV": 0.62, "largest_move_of_an_atom_of_the_slab_Å": 2.09}}, "tests_of_the_method": {"The frozen removal energy in r²SCAN on a shifted 4×4 mesh": {"eV": 4.65, "difference_eV": 0.01, "difference_%": 0.3}}, "structure": {"about": "In Å, with atoms counted from 0.", "cell": [[8.721, 0.0, 0.0], [-4.36, 7.553, 0.0], [0.0, 0.0, 24.4]], "symbols": ["Cu", "Cu", "Cu", "Cu", "Cu", "Cu", "Cu", "Cu", "Cu", "Cu", "Cu", "Cu", "Cu", "Cu", "Cu", "Cu", "Cu", "Cu", "Cu", "Cu", "Cu", "Cu", "Cu", "Cu", "Cu", "Cu", "Cu", "Cu", "Cu", "Cu", "Cu", "Cu", "Cu", "Cu", "Cu", "Cu", "Cu", "Cu", "Cu", "Cu", "Cu", "Cu", "Cu", "Cu", "Cu", "Cu", "Cu", "Cu", "Cu", "Cu", "Cu", "Cu", "Cu", "Cu", "Cu", "Cu", "Cu", "Cu", "Cu", "Cu", "I", "I", "I", "I"], "positions": [[-1.454, 2.518, 2.0], [-1.454, 5.035, 2.0], [-3.634, 6.294, 2.0], [0.727, 1.259, 2.0], [0.727, 3.776, 2.0], [2.907, 0.0, 2.0], [2.907, 2.518, 2.0], [2.907, 5.035, 2.0], [0.727, 6.294, 2.0], [5.087, 1.259, 2.0], [5.087, 3.776, 2.0], [7.267, 0.0, 2.0], [-0.727, 1.259, 4.056], [-0.727, 3.776, 4.056], [-2.907, 5.035, 4.056], [1.454, 0.0, 4.056], [1.454, 2.518, 4.056], [-0.727, 6.294, 4.056], [3.634, 1.259, 4.056], [3.634, 3.776, 4.056], [1.454, 5.035, 4.056], [5.814, 0.0, 4.056], [5.814, 2.518, 4.056], [3.634, 6.294, 4.056], [-0.003, -0.004, 6.098], [-0.002, 2.518, 6.107], [-2.183, 3.772, 6.098], [-2.182, 6.294, 6.107], [2.182, 1.257, 6.107], [0.002, 5.033, 6.107], [4.358, -0.004, 6.098], [4.358, 2.518, 6.107], [2.178, 3.772, 6.098], [2.178, 6.294, 6.107], [6.542, 1.257, 6.107], [4.362, 5.034, 6.107], [-3.638, 6.292, 8.179], [0.724, 1.254, 8.141], [-1.458, 2.515, 8.179], [-1.456, 5.03, 8.141], [2.907, -0.004, 8.179], [0.727, 3.772, 8.179], [0.723, 6.292, 8.179], [5.084, 1.254, 8.141], [2.903, 2.515, 8.179], [2.904, 5.03, 8.141], [7.267, -0.004, 8.179], [5.087, 3.772, 8.179], [-2.917, 5.024, 10.206], [1.448, -0.014, 10.206], [-0.737, 1.248, 10.206], [-0.732, 3.762, 10.206], [-0.728, 6.292, 10.211], [1.452, 2.516, 10.211], [1.443, 5.024, 10.206], [5.809, -0.014, 10.206], [3.624, 1.248, 10.206], [3.629, 3.762, 10.206], [3.632, 6.292, 10.211], [5.813, 2.516, 10.211], [2.904, 5.031, 12.43], [-1.457, 5.03, 12.43], [5.084, 1.254, 12.43], [0.723, 1.254, 12.43]], "held_atoms": [0, 1, 2, 3, 4, 5, 6, 7, 8, 9, 10, 11, 12, 13, 14, 15, 16, 17, 18, 19, 20, 21, 22, 23], "kicked_atoms": [48, 61], "direction_of_the_kick": [0, 0, 1], "moves_of_over_0.2_Å_by_the_end_of_the_trial_at_5.973_eV": {"Cu 48": [-1.64, -0.02, 6.74], "Cu 57": [0.07, -0.01, 0.24], "Cu 58": [0.04, -0.11, 0.24], "I 60": [2.08, -0.06, 0.12], "I 61": [-1.81, 0.01, 6.36], "I 62": [0.39, -0.43, 0.0], "I 63": [0.39, 0.32, 0.03]}}, "run_times": ["r²SCAN relaxation in VASP (64 atoms): 1,462 s on 32 vCPUs (AMD EPYC).", "single point in VASP (r²SCAN), 7 runs (62 to 64 atoms): 178 to 1,208 s each on 32 vCPUs (AMD EPYC, Intel Xeon).", "single points of a free atom or molecule in VASP, in several spin states (r²SCAN), 4 runs (2 atoms): 97 to 141 s each on 16 vCPUs (AMD EPYC, Intel Xeon).", "a leg of a r²SCAN trajectory in VASP, 12 runs (64 atoms): 2,277 to 4,951 s each on 32 vCPUs (AMD EPYC, Intel Xeon).", "single points in VASP (r²SCAN, r²SCAN+rVV10, PBEsol, RPBE), 2 runs (62 to 64 atoms): 524 to 637 s each on 32 vCPUs (AMD EPYC, Intel Xeon).", "single points of a free atom or molecule in VASP, in several spin states (r²SCAN, r²SCAN+rVV10, PBEsol, RPBE) (2 atoms): 177 s on 16 vCPUs (AMD EPYC).", "r²SCAN single point in VASP, with Bader's charges by critic2 (64 atoms): 411 s on 32 vCPUs (AMD EPYC)."]}